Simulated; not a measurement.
{"formula": "Na2TlCrF8", "space_group": "Cmmm", "property": "refractive index and optical absorption", "method": {"name": "r²SCAN+U by independent particles, moved to HSE06's gap, without excitons, local fields, phonons or spin–orbit coupling", "program": "dft", "known_error": "We have no test on magnets, and in our tests on 54 other crystals with direct gaps over 1.2 eV, it missed the refractive index measured below the gap by 3% on average."}, "notes": ["In a magnet one shift for all transitions is crude, and those within an ion's own shell, which colour many such crystals, are missing. If p, d or f levels of Tl form a band edge, spin–orbit coupling mixes them, which can brighten a weak or forbidden transition, though not one that parity forbids, and can shrink the spread between polarisations.", "The onsets share the error of HSE06's gap. In our tests on 44 magnetic insulators of 3d metals, HSE06 missed the measured gap, mostly an edge of absorption, by 0.7 eV on average, and was usually too wide.", "The remaining notes are on the crystal's structure and ground state.", "In our tests on five chlorides and bromides, the gap in r²SCAN with a U was up to 1.5 eV too narrow. We have tested no fluoride, whose gap may be several eV too narrow.", "r²SCAN+U can choose the wrong magnetic order, or give one to a crystal that really has none."], "caution": "The crystal's structure or ground state is in some doubt; see the notes after the results.", "structure": {"cell": {"a": 6.944, "b": 7.16, "c": 6.649}, "sites": [["Na", "4k", 0, 0, 0.2678], ["Tl", "2b", 0.5, 0, 0], ["Cr", "2c", 0.5, 0, 0.5], ["F", "4g", 0.202, 0, 0], ["F", "4h", 0.2297, 0, 0.5], ["F", "8n", 0, 0.3203, 0.2801]], "relaxed_in": "r²SCAN+U (U = 1 eV on Cr)", "starting_structure": "a calculated one from the Alexandria database"}, "values": {"refractive_index_at_long_wavelengths": 1.51, "electronic_permittivity": 2.28, "refractive_index_at_589_nm": 1.53, "refractive_index_at_589_nm_by_polarisation": {"along a": 1.56, "along b": 1.46, "along c": 1.56}, "birefringence_at_long_wavelengths": 0.091, "birefringence_at_589_nm": 0.103, "abbe_number": 40, "onset_of_direct_absorption_at_1_per_μm_eV": 4.1, "onset_above_band_gap_eV": 0.81, "onset_of_direct_absorption_at_10_per_μm_eV": 4.87, "direct_absorption_at_589_nm_per_μm": 0, "efficiency_of_an_ideal_solar_cell_0.5_μm_thick_by_direct_absorption_percent": 0.2}, "ground_state": {"method": "r²SCAN+U", "program": "dft", "energy_above_hull_meV_per_atom": 24, "magnetic_order": "antiferromagnetic", "kind_of_order_is_decided_in_this_method": false}, "notes_on_the_results": {"notes": ["Every transition is moved up by 1.50 eV, which makes the least direct gap 3.37 eV, as in HSE06. The band gap in HSE06 is 3.29 eV, and without phonons nothing is absorbed between the two.", "The transition across r²SCAN+U's least direct gap is forbidden or nearly so: its Kane energy 2|p|²/m is under 0.01 eV. No transition at that point up to 3.0 eV higher has a mean Kane energy of 1 eV.", "Direct absorption that is under 1 per μm, but can still matter in a thick piece, begins at the least direct gap of 3.37 eV.", "Some polarisation reaches 1 per μm at 4.02 eV, but from 4.98 to 5.50 eV none does, and only at 5.89 eV do they all. By axis, it is first reached at 5.89 eV along a, 4.02 eV along b and 4.04 eV along c. In between, the strongest absorption falls back to 0.00 per μm, at 5.10 eV.", "Up to 10 eV, the mean ε₂, smoothed by 0.1 eV, has peaks of 0.48 at 4.7 eV and 3.0 at 8.8 eV.", "The mean indices, the absorption, its onsets and the efficiency are from n and k averaged over the three principal polarisations, whose permittivities are the eigenvalues of the complex tensor. The electronic permittivity is the mean of those eigenvalues in the static limit, and so needn't be the mean index squared.", "The remaining notes are on the crystal's structure and ground state.", "The magnetic order is undecided, since the lowest states are too close to rank with confidence.", "The gap depends on the order: in r²SCAN+U and on the same k-points, another state, with a net moment of 3.0 μB per formula unit, has a gap that is 0.08 eV narrower."]}, "run_times": {"this_property": ["HSE06 single point with band energies (24 atoms, 18 k-points, bands at 4 k-points, spin-polarised): 38 s on 16 vCPUs (AMD EPYC).", "r²SCAN+U single point with independent-particle optics (24 atoms, 128 k-points, 183 bands, k·p interpolation between the k-points, spin-polarised): 78 s on 16 vCPUs (AMD EPYC).", "r²SCAN+U single point with independent-particle optics (24 atoms, 128 k-points, 1 k-point for the optics, 45 empty bands, spin-polarised): 25 s on 16 vCPUs (AMD EPYC).", "Together these used 38 vCPU-minutes."]}}